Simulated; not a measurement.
{"formula": "PrSF", "space_group": "P4/nmm", "property": "electronic permittivity and Born charges", "method": {"name": "HSE06 perturbation theory, with the ions held, on the structure from r²SCAN", "program": "our DFT code", "known_error": "In our tests of HSE06 on 19 crystals without moments, the electronic permittivity was typically 2% from the measured one, and at worst 35% too low, but no tested crystal had 4f in the core."}, "notes": ["The indices and the reflectance, at normal incidence, hold well below the gap and above the vibrations, and the polarisability is by Clausius and Mossotti's relation. A single permittivity is a mean over directions, and the single index and the reflectance follow from the mean electronic permittivity. The principal indices are listed lowest first, and the birefringence is their spread.", "Tensors have x along a and y in the plane of a and b, and a Born tensor is that of the atom at its site's listed position, with a row for each direction of the field.", "The structure's stability wasn't tested in HSE06.", "The remaining notes are on the crystal's structure and ground state.", "Pr is calculated as trivalent, with its 4f electrons held in the core, so their moment and levels are left out. Its PAW file is pslibrary's, regenerated with an added f projector that was set by agreement with VASP.", "Pr's filled 4f level can really lie above the anions' bands, and narrow the gap greatly.", "The gap in r²SCAN is typically 20 to 30% too narrow, by our tests."], "structure": {"origin_choice": 2, "cell": {"a": 3.988, "c": 6.969}, "sites": [["Pr", "2c", 0.25, 0.25, 0.2285], ["S", "2c", 0.25, 0.25, 0.6495], ["F", "2a", 0.75, 0.25, 0]], "relaxed_in": "r²SCAN", "starting_structure": "a measured one from the Crystallography Open Database"}, "values": {"electronic_permittivity": 5.08, "refractive_index": 2.25, "principal_refractive_indices": [2.08, 2.335, 2.335], "birefringence": 0.254, "reflectance_below_the_gap": 0.148, "electronic_polarisability_Å3_per_formula_unit": 7.62, "electronic_permittivity_tensor": [[5.45, 0, 0], [0, 5.45, 0], [0, 0, 4.33]], "born_charges_e": [{"site": "Pr", "mean": 4.04, "tensor": [[4.13, 0, 0], [0, 4.13, 0], [0, 0, 3.88]]}, {"site": "S", "mean": -2.36, "tensor": [[-2.74, 0, 0], [0, -2.74, 0], [0, 0, -1.59]]}, {"site": "F", "mean": -1.69, "tensor": [[-1.38, 0, 0], [0, -1.38, 0], [0, 0, -2.29]]}]}, "measured": ["Measured: refractive index 2.1 (at 589 nm, middle principal value).", "Measured: refractive index 2.1 (tetragonal, PbFCl type, least principal value, immersion)."], "ground_state": {"method": "r²SCAN", "program": "our DFT code", "energy_above_hull_meV_per_atom": 0, "magnetic_order_without_4f_moments": "none"}, "run_times": {"this_property": ["Our DFT code, HSE06 single point (6 atoms, 75 k-points): 21 s on 16 vCPUs (AMD EPYC).", "Our DFT code, HSE06 DFPT permittivity and Born charges with their ground state (6 atoms, 75 k-points, 144-point k-mesh for the field's response in a reduced basis, 384-point k-mesh for the sum of the electric susceptibility, 18-point k-mesh for the exact exchange in that response): 4.9 min on 16 vCPUs (AMD EPYC).", "Together these used 85 vCPU-minutes."]}}